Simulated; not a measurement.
{"formula": "Ba2NiRhZn6", "space_group": "R-3m", "property": "Bader charges", "method": {"name": "r²SCAN, with Bader's analysis of the density", "program": "our DFT code", "known_error": "In our tests on over 100 crystals, our DFT code's and VASP's mean charges of an element differed by 0.01 e in the median, and by about 0.3 e at most, in perchlorates, where our DFT code's match a calculation with all the electrons."}, "notes": ["A Bader charge is not an oxidation state: in a salt it's usually smaller, and in an alloy it also counts how the atoms share the space.", "Our own script averages the atoms' charges, and gives any maximum of the density on a bond between two like atoms of a non-metal or metalloid to those atoms.", "Electrons between the atoms, as in an electride, count as an atom's unless the density has a maximum there."], "values": {"mean_charges_e": {"Ba": 1.22, "Ni": -0.68, "Rh": -1.07, "Zn": -0.12}, "mean_basin_volumes_Å3": {"Ba": 27.3, "Ni": 17.8, "Rh": 23.4, "Zn": 19.7}}, "structure": {"cell": {"a": 6.634, "c": 16.829}, "sites": [["Ba", "6c", 0, 0, 0.2847], ["Ni", "3a", 0, 0, 0], ["Rh", "3b", 0, 0, 0.5], ["Zn", "18h", 0.1406, 0.8594, 0.1032]], "relaxed_in": "r²SCAN", "starting_structure": "a calculated one from the Alexandria database"}, "ground_state": {"method": "r²SCAN", "program": "our DFT code", "energy_above_hull_meV_per_atom": 2, "magnetic_order": "none"}, "notes_on_the_results": {"notes": ["The remaining notes are on the crystal's structure and ground state.", "The crystal's relaxation began in space group C2/m with 10 atoms in the primitive cell, and ended within 0.03 Å of the higher symmetry of space group R-3m."]}, "run_times": {"this_property": ["Our DFT code, r²SCAN single point with Bader charges (10 atoms, 432 k-points): 20 s on 16 vCPUs (AMD EPYC)."]}}